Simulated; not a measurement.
{"formula": "Na2BaThF8", "space_group": "C2", "property": "orbital make-up of the electronic states", "method": {"name": "r²SCAN, with Löwdin's projections of the states", "program": "our DFT code", "known_error": "In our tests on 61 crystals, our DFT code and VASP agreed within 0.05 eV on a centre and 1 point on a share nine times in ten, but another choice of orbitals often changes a share by 10 to 60% of itself, and typically moves a centre by 0.1 eV, or by 0.3 for an early metal's d and 0.7 for a metal's p."}, "notes": ["Our DFT code projects the states on free atoms' orbitals, made orthogonal by Löwdin's method, and our own script averages over energy, so counts and shares are approximate.", "A shell's centre is the mean energy of the middle 80% of its filled states, over all its element's atoms, and its marks are the means around their 10% and 90% points. Its count includes its share of the bonds, so a formally empty shell has one too.", "What a shell has below the lowest energy that is counted, as in the 2s bands of N, O and F, is left out, so its count can be short.", "Energies are from the valence-band top, and states are counted down to −12 eV, or −17 for Ba 5p. A shell may have gaps between its marks, so its centre is a mean and needn't be a level. Weight in a distant band can pull a mark far out, and the centre too.", "The shares of the highest filled and the lowest empty state are means over any states that are degenerate with them. Those within 0.3 eV can differ, since a flatter band nearby can outweigh that state.", "In reality the 5f states of Th are much changed by spin–orbit coupling and by correlation, which are left out, so their figures are only a rough guide.", "The rest of the states lies in shells that aren't named, such as most elements' outer s, or in no orbital, as between the atoms. At the lowest empty state it is so large that the named shells are a poor description. Most metals' empty p shells aren't projected on, so their neighbours' counts and shares take in part of that weight.", "The empty d shell of Ba is projected on for the shares, and not for the counts.", "The d shells of Ba and Th are wide enough to take in part of the neighbours' states, so their weight in the filled states can be too high.", "The f shell of Th is empty in the free atom, so its count is mixed in from other states, and its weight in the filled states depends much on the projection.", "r²SCAN puts the empty f levels of Th too low, so their share of the lowest empty states can be too high.", "These states are calculated without spin–orbit coupling, which would split Ba 5p, Th 5f and Th 6d.", "The remaining notes are on the crystal's structure and ground state.", "The gap of a halide in r²SCAN is typically 25 to 35% too narrow, by our tests.", "With spin–orbit coupling a gap in r²SCAN is usually too narrow, so it needn't be nearer the real one than the gap without."], "caution": "The crystal's structure or ground state is in some doubt; see the notes after the results.", "structure": {"cell": {"a": 7.632, "b": 11.867, "c": 5.652, "beta": 130.31}, "sites": [["Na", "2a", 0, 0, 0], ["Na", "2b", 0, 0.1818, 0.5], ["Ba", "2a", 0, 0.4608, 0], ["Th", "2b", 0, 0.721, 0.5], ["F", "4c", 0.1272, 0.8686, 0.8481], ["F", "4c", 0.18, 0.2958, 0.4041], ["F", "4c", 0.2246, 0.576, 0.5157], ["F", "4c", 0.2315, 0.6306, -0.0135]], "relaxed_in": "r²SCAN", "starting_structure": "a calculated one from the Alexandria database"}, "values": {"filled_shells": {"Ba 5p": {"electrons_per_atom": 5.9, "centre_eV": -7.97, "lower_mark_eV": -8.0, "upper_mark_eV": -6.1}, "Th 6d": {"electrons_per_atom": 1.1, "centre_eV": -1.93, "lower_mark_eV": -2.2, "upper_mark_eV": -1.4}, "Th 5f": {"electrons_per_atom": 0.5, "centre_eV": -1.08, "lower_mark_eV": -1.6, "upper_mark_eV": -0.4}, "F 2p": {"electrons_per_atom": 5.6, "centre_eV": -0.95, "lower_mark_eV": -2.0, "upper_mark_eV": -0.2}}, "shares_within_0.3_eV_of_the_valence_band_top_percent": {"F 2p": 96, "the rest": 3}, "shares_within_0.3_eV_of_the_conduction_band_bottom_percent": {"Th 5f": 91, "F 2p": 3, "Ba 5d": 1, "Th 6d": 1, "the rest": 4}, "shares_of_the_highest_filled_state_percent": {"F 2p": 94, "the rest": 5}, "shares_of_the_lowest_empty_state_percent": {"Th 5f": 8, "Th 6d": 3, "Ba 5d": 3, "F 2p": 1, "the rest": 86}}, "ground_state": {"method": "r²SCAN", "program": "our DFT code", "energy_above_hull_meV_per_atom": 13, "magnetic_order": "none"}, "notes_on_the_results": {"notes": ["The highest energy at which Ba 5p holds most of the states is −7.93 eV, and the next band begins 5.65 eV above that.", "The remaining notes are on the crystal's structure and ground state.", "The crystal's relaxation moved far from the starting structure."]}, "run_times": {"this_property": ["Our DFT code, r²SCAN single point with density of states, 2 runs (12 atoms, 5×5×5 k-mesh, 11×11×11 k-mesh for the density of states): 51 to 78 s each on 16 vCPUs (Intel Xeon).", "Of these, the runs added for the analysis of the shells (methods run: r²SCAN) used 14 vCPU-minutes.", "Of these, the runs added for the analysis of the band edges (methods run: r²SCAN) used 21 vCPU-minutes.", "A calculation may also rest on runs that weren't added for it."]}}